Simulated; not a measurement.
{"formula": "BaCaTa2O7", "space_group": "Immm", "property": "large polarons", "method": {"name": "r²SCAN, by Fröhlich's model and Feynman's solution of it, from the band masses, the Born charges and the vibrations at Γ", "program": "dft", "known_error": "In our tests on six simple semiconductors and halides, the electrons' coupling lay within 20% of the value that follows from measurements in five (listed by Devreese, arXiv:cond-mat/0004497) and was half of it in CuCl (whose measured phonon we took from memory), and holes, edges of d or f bands and compounds of Pb, Bi or Po weren't tested."}, "notes": ["Spin–orbit coupling is left out. Where an edge is made of the levels of Ta, other than s levels, it can change that carrier's mass severalfold, and the other values change with the mass.", "Masses are in electron masses, at the polar phonons' energy from each band edge, and α is the Fröhlich coupling. The model leaves out short-range forces, which can trap a carrier whatever its α.", "Here k is in the reciprocal vectors of the cell that is given.", "The remaining notes are on the crystal's structure and ground state.", "The gap in r²SCAN is typically 20 to 30% too narrow, by our tests."], "caution": "Some of these results are doubtful; see the notes after them.", "structure": {"cell": {"a": 3.967, "b": 7.741, "c": 20.136}, "sites": [["Ba", "4i", 0, 0, 0.2404], ["Ca", "2a", 0, 0, 0], ["Ca", "2d", 0.5, 0, 0.5], ["Ta", "8l", 0, 0.2514, 0.3998], ["O", "4h", 0, 0.1864, 0.5], ["O", "4i", 0, 0, 0.3824], ["O", "4j", 0.5, 0, 0.0709], ["O", "8l", 0, 0.2441, 0.087], ["O", "8l", 0, 0.3029, 0.3094]], "relaxed_in": "r²SCAN", "starting_structure": "a guess, made by putting other elements into another crystal's structure, and relaxing or resizing it with learned potentials"}, "values": {"electron_frohlich_coupling": 2.78, "electron_polaron_binding_meV": 198, "electron_polaron_mass_m_e": 1.5, "hole_frohlich_coupling": 6.38, "hole_polaron_binding_meV": null, "hole_polaron_mass_m_e": null, "mean_longitudinal_polar_phonon_meV": 71}, "ground_state": {"method": "r²SCAN", "program": "dft", "energy_above_hull_meV_per_atom": 0, "magnetic_order": "none"}, "notes_on_the_results": {"notes": ["ε∞ is 4.27 and ε₀ is 45.7, and 1/ε∞ − 1/ε₀, as a mean over directions, is 0.210. The longitudinal polar modes that screen most lie between 39 and 100 meV.", "Electrons, at the zone-boundary point k = (0, 0, 1): the conductivity mass is 0.59, and α uses ⟨√m⟩² = 0.85. Summed over the polar modes, α is 2.78, and with a mean phonon of 69 meV the length √(ħ/2mω) is 8.1 Å. The polaron is bound by 198 meV, and its mass is 1.5. With the band's anisotropy, the coupling is taken to add to the polaron's mass as α = 3.97 would in a round band. By direction and band, the masses run from about 0.37 to 31 or more, so one mass stands for them only roughly.", "Holes, at the zone-boundary point k = (0.5, 0, 0.5): the conductivity mass is 1.7, and α uses ⟨√m⟩² = 4.4. Summed over the polar modes, α is 6.38, and with a mean phonon of 69 meV the length √(ħ/2mω) is 3.5 Å. The polaron is bound by 498 meV, and its mass is 160. With the band's anisotropy, the coupling is taken to add to the polaron's mass as α = 9.67 would in a round band. By direction and band, the masses run from about 0.72 to 45 or more, so one mass stands for them only roughly. The polaron's binding and mass count as no value, since so strongly coupled a carrier may well trap itself and hop, which a large polaron's model doesn't describe."]}, "run_times": {"this_property": ["r²SCAN DFPT Γ-point phonons, permittivity and Born charges with their ground state (22 atoms, 36 k-points, further k-points of its own for the field's response): 1.7 min on 16 vCPUs (Intel Xeon).", "r²SCAN single point with band energies, 2 runs (22 atoms, 36 k-points): 13 s (bands at 105 k-points) and 15 s (bands at 56 k-points) on 16 vCPUs (Intel Xeon).", "Together these used 34 vCPU-minutes."]}}